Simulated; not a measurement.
{"formula": "NiFe2Te2", "space_group": "Ibam", "property": "plasma frequency and Fermi velocity", "method": {"name": "r²SCAN+rVV10", "program": "The DFT code and BoltzTraP2 26.3.1", "known_error": "In our tests on 28 metals, its plasma frequencies missed the measured ones by 13% in the median and were mostly too high, most of all in the magnets Fe and FeSn, at 1.7 and 2.6 times the measured."}, "notes": ["BoltzTraP2 interpolated the bands from 1102 irreducible k-points. The sums over the Fermi surface are at 300 K, without spin–orbit coupling, averaged over magnetic domains. The plasma frequency is Drude's, unscreened. All electrons are taken to have one mean free path λ, which isn't calculated. Correlations that make electrons heavier are left out.", "These are the figures of the magnetic order that is given, and can change much with that order.", "The remaining notes are on the crystal's structure and ground state.", "r²SCAN+rVV10 can give a metal moments that are too large, or that the real one lacks, and can choose the wrong order."], "caution": "Some of these results are doubtful; see the notes after them.", "structure": {"cell": {"a": 6.13, "b": 14.004, "c": 4.703}, "sites": [["Ni", "4a", 0, 0, 0.25], ["Fe", "8j", 0.1477, 0.4429, 0], ["Te", "8j", 0.2368, 0.1335, 0]], "relaxed_in": "r²SCAN+rVV10", "starting_structure": "a calculated one from the Alexandria database"}, "values": {"plasma_frequency_eV": 0.28, "rms_fermi_velocity_1e5_m_per_s": 1.11, "resistivity_times_mean_free_path_1e-16_ohm_m2": 794, "lowest_plasma_frequency_eV": 0.13, "highest_plasma_frequency_eV": 0.35, "resistivity_times_mean_free_path_along_best_axis_1e-16_ohm_m2": 520, "resistivity_times_mean_free_path_along_worst_axis_1e-16_ohm_m2": null}, "ground_state": {"method": "r²SCAN+rVV10", "program": "dft", "energy_above_hull_meV_per_atom": 62, "magnetic_order": "antiferromagnetic"}, "notes_on_the_results": {"notes": ["The plasma frequency is 0.35 eV along c, 0.31 along a and 0.13 along b, with a root mean square of 0.28. On their own k-mesh, these sums have 0.049 states per eV and atom at the Fermi level.", "The resistivity times λ is 520 × 10⁻¹⁶ Ω m² along c, 658 along a and 3000 along b, with a harmonic mean of 794. A product of over 999 isn't given as a value, since it is only rough, and the k-mesh's noise can make it far too low.", "A plasma frequency under 0.2 eV may be mostly the k-mesh's noise.", "In this method it has few carriers, whose number rests on a slight overlap of the bands, so these figures are only rough.", "The remaining notes are on the crystal's structure and ground state.", "In its magnetic order, a distortion shifts atoms by up to 0.07 Å, which is averaged out in the structure that is given.", "The ground state's bands, in r²SCAN+rVV10, touch or overlap only slightly, and that functional can close a real gap."]}, "run_times": {"this_property": ["r²SCAN+rVV10 single point with band energies, 11 runs (20 atoms, 240 k-points, spin-polarised): from 86 s (bands at 58 k-points) to 6.6 min (bands at 320 k-points) on 16 vCPUs, summing to 34 min.", "BoltzTraP2, band interpolation and Boltzmann transport, 4 runs (20 atoms, 14 bands): from 3 s (58 irreducible k-points) to 8 s (1,102 irreducible k-points) on 4 vCPUs (AMD EPYC), summing to 17 s.", "Together these used 9.0 vCPU-hours."]}}